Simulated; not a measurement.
{"formula": "Sc2Ti2Ge2N", "space_group": "I4/mmm", "property": "electric field gradients and quadrupole couplings", "method": {"name": "r²SCAN", "program": "dft", "known_error": "In our tests on 74 crystals, none a known magnet or with a U, 83 quadrupole couplings lay typically 10% from the measured ones, but small ones can be far off, and in four salts with nearly degenerate d orbitals Fe's Mössbauer splittings were mostly 1.6 to 3 times too large."}, "notes": ["The gradients are for atoms at rest. Vzz is the tensor's principal value of largest size. A coupling is the size of eQVzz/h, for the isotope's tabulated quadrupole moment Q (Stone, IAEA, INDC(NDS)-0833, 2021).", "The gradients are those of the magnetic state, whose order, uneven filling of the orbitals or slight distortion can give a site a gradient or an asymmetry that the structure's symmetry forbids. Where it makes a site's atoms differ, the largest is given. An NQR line leaves out the hyperfine field of that order, which would split it."], "caution": "Some of these results are doubtful; see the notes after them.", "structure": {"cell": {"a": 4.027, "c": 14.195}, "sites": [["Sc", "4e", 0, 0, 0.1632], ["Ti", "4c", 0, 0.5, 0], ["Ge", "4e", 0, 0, 0.3629], ["N", "2a", 0, 0, 0]], "relaxed_in": "r²SCAN", "starting_structure": "a calculated one from the Alexandria database"}, "values": {"sites": {"Sc": {"Vzz_1e21_V_per_m2": -3.12, "asymmetry": 0.04, "Vzz_axis": "along c (towards a neighbouring N)", "isotope": "45Sc", "quadrupole_coupling_size_MHz": 16.6, "highest_NQR_line_MHz": 3.56}, "Ti": {"Vzz_1e21_V_per_m2": -10.1, "asymmetry": 0.04, "isotope": "49Ti", "quadrupole_coupling_size_MHz": 60.4, "highest_NQR_line_MHz": 13.0}, "Ge": {"Vzz_1e21_V_per_m2": -2.6, "asymmetry": 0.06, "isotope": "73Ge", "quadrupole_coupling_size_MHz": 12.3, "highest_NQR_line_MHz": 2.06}, "N": {"Vzz_1e21_V_per_m2": 2.73, "asymmetry": 0.06, "isotope": "14N", "quadrupole_coupling_size_MHz": 1.35, "highest_NQR_line_MHz": 1.03}}}, "ground_state": {"method": "r²SCAN", "program": "dft", "energy_above_hull_meV_per_atom": 30, "magnetic_order": "antiferromagnetic"}, "notes_on_the_results": {"notes": ["At Ti, Ge and N, a coarser mesh of k-points may change the gradient by up to a quarter, or by 0.04 × 10²¹ V/m² where it is small.", "The remaining notes are on the crystal's structure and ground state.", "Only some starts reach its moments, and DFT often gives such a metal moments that the real one lacks, so this one's may not be real."]}, "run_times": {"this_property": ["r²SCAN single point with electric field gradients, 2 runs (14 atoms, spin-polarised): 64 s (432 k-points) and 2.0 min (972 k-points) on 16 vCPUs (AMD EPYC)."]}}